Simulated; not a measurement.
{"formula": "Y5RhIn4", "space_group": "P4/mmm", "property": "plasma frequency and Fermi velocity", "method": {"name": "r²SCAN", "program": "The DFT code and BoltzTraP2 26.3.1", "known_error": "In our tests on 28 metals, its plasma frequencies missed the measured ones by 13% in the median and were mostly too high, most of all in the magnets Fe and FeSn, at 1.7 and 2.6 times the measured."}, "notes": ["BoltzTraP2 interpolated the bands from 1410 irreducible k-points. The sums over the Fermi surface are at 300 K, without spin–orbit coupling. The plasma frequency is Drude's, unscreened. All electrons are taken to have one mean free path λ, which isn't calculated. Correlations that make electrons heavier are left out.", "These are the figures of the magnetic order that is given, and can change much with that order."], "caution": "The crystal's structure or ground state is in some doubt; see the notes after the results.", "values": {"plasma_frequency_eV": 3.44, "rms_fermi_velocity_1e5_m_per_s": 4.87, "resistivity_times_mean_free_path_1e-16_ohm_m2": 22.4, "lowest_plasma_frequency_eV": 2.0, "highest_plasma_frequency_eV": 3.97, "resistivity_times_mean_free_path_along_best_axis_1e-16_ohm_m2": 17.3, "resistivity_times_mean_free_path_along_worst_axis_1e-16_ohm_m2": 54.1, "spin_polarisation_of_current_percent": -5}, "structure": {"cell": {"a": 3.471, "c": 20.889}, "sites": [["Y", "1a", 0, 0, 0], ["Y", "2g", 0, 0, 0.2092], ["Y", "2g", 0, 0, 0.4201], ["Rh", "1d", 0.5, 0.5, 0.5], ["In", "2h", 0.5, 0.5, 0.1044], ["In", "2h", 0.5, 0.5, 0.3124]], "relaxed_in": "r²SCAN", "starting_structure": "a calculated one from the Alexandria database"}, "ground_state": {"method": "r²SCAN", "program": "dft", "energy_above_hull_meV_per_atom": 44, "magnetic_order": "ferrimagnetic", "kind_of_order_is_decided_in_this_method": false}, "notes_on_the_results": {"notes": ["The plasma frequency is 3.97 eV in the ab plane and 2.00 along c, with a root mean square of 3.44.", "The resistivity times λ is 17.3 × 10⁻¹⁶ Ω m² in the ab plane and 54.1 along c, with a harmonic mean of 22.4.", "The mean plasma frequency is 2.37 eV for the majority spin and 2.49 eV for the minority spin, which add in squares. In these sums the two spins have 0.24 and 0.24 states per eV and atom, with root-mean-square velocities of 4.71 and 5.02 × 10⁵ m/s. With one relaxation time, the current's spin polarisation is 5%, in favour of the minority spin.", "The remaining notes are on the crystal's structure and ground state.", "The magnetic order is undecided, since the lowest states are too close to rank with confidence. DFT often gives a metal weak moments that the real one lacks, so this one's may not be real."]}, "run_times": {"this_property": ["r²SCAN single point with band energies, 10 runs (10 atoms, 392 k-points, spin-polarised): from 18 s (bands at 56 k-points) to 56 s (bands at 705 k-points) on 16 vCPUs (AMD EPYC), summing to 6.9 min.", "BoltzTraP2, band interpolation and Boltzmann transport, 5 runs (10 atoms, 18 bands): from 10 s (56 irreducible k-points) to 30 s (1,410 irreducible k-points) on 4 vCPUs (AMD EPYC), summing to 80 s.", "Together these used 1.9 vCPU-hours."]}}